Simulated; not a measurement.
{"formula": "La6BiO12", "space_group": "R-3", "property": "Bader charges", "method": {"name": "r²SCAN, with Bader's analysis of the density", "program": "our DFT code", "known_error": "In our tests on over 100 crystals, our DFT code's and VASP's mean charges of an element differed by 0.01 e in the median, and by about 0.3 e at most, in perchlorates, where our DFT code's match a calculation with all the electrons."}, "notes": ["A Bader charge is not an oxidation state: in a salt it's usually smaller, and in an alloy it also counts how the atoms share the space.", "Our own script averages the atoms' charges, and gives any maximum of the density on a bond between two like atoms of a non-metal or metalloid to those atoms.", "Electrons between the atoms, as in an electride, count as an atom's unless the density has a maximum there.", "The values leave out spin–orbit coupling.", "The remaining notes are on the crystal's structure and ground state.", "Without a U, r²SCAN can turn an insulating oxide or halide with moments into a metal.", "r²SCAN can give a metal moments that are too large, or that the real one lacks, and can choose the wrong order."], "values": {"mean_charges_e": {"La": 2.15, "Bi": 2.56, "O": -1.29}, "mean_basin_volumes_Å3": {"La": 18.9, "Bi": 13.4, "O": 15.6}}, "structure": {"cell": {"a": 10.46, "c": 9.962}, "sites": [["La", "18f", 0.0495, 0.2576, 0.652], ["Bi", "3a", 0, 0, 0], ["O", "18f", 0.0371, 0.2261, 0.4028], ["O", "18f", 0.0425, 0.1933, 0.8915]], "relaxed_in": "r²SCAN", "starting_structure": "a calculated one from the Alexandria database"}, "ground_state": {"method": "r²SCAN", "program": "our DFT code", "energy_above_hull_meV_per_atom": 36, "magnetic_order": "ferromagnetic"}, "notes_on_the_results": {"notes": ["The remaining notes are on the crystal's structure and ground state.", "The ground state's Fermi level lies less than 0.1 eV below a gap of about 2.4 eV, with 1 hole between them for every 19 atoms."]}, "run_times": {"this_property": ["Our DFT code, r²SCAN single point with Bader charges (19 atoms, 7×7×7 k-mesh, spin-polarised): 30 s on 16 vCPUs (AMD EPYC)."]}}